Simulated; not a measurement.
{"formula": "Cs3K2PuF9", "space_group": "P-3m1", "property": "electric field gradients and quadrupole couplings", "method": {"name": "r²SCAN+U (U = 1 eV on Pu)", "program": "dft", "known_error": "In our tests on 74 crystals, none a known magnet or with a U, 83 quadrupole couplings lay typically 10% from the measured ones, but small ones can be far off, and in four salts with nearly degenerate d orbitals Fe's Mössbauer splittings were mostly 1.6 to 3 times too large."}, "notes": ["The gradients are for atoms at rest. Vzz is the tensor's principal value of largest size. A coupling is the size of eQVzz/h, for the isotope's tabulated quadrupole moment Q (Stone, IAEA, INDC(NDS)-0833, 2021). A site's number counts its element's sites in the structure's order.", "Spin–orbit coupling is left out, which can move the gradients at and beside Pu. In our tests it moved some heavy elements' by next to nothing, and Bi's in Bi₂Se₃ by over half.", "The gradients are those of the magnetic state, whose order, uneven filling of the orbitals or slight distortion can give a site a gradient or an asymmetry that the structure's symmetry forbids. Where it makes a site's atoms differ, the largest is given. An NQR line leaves out the hyperfine field of that order, which would split it.", "The remaining notes are on the crystal's structure and ground state.", "r²SCAN+U can choose the wrong magnetic order, or give one to a crystal that really has none."], "caution": "The crystal's structure or ground state is in some doubt; see the notes after the results.", "structure": {"cell": {"a": 6.782, "c": 8.653}, "sites": [["Cs", "1a", 0, 0, 0], ["Cs", "2d", "1/3", "2/3", 0.2415], ["K", "2d", "1/3", "2/3", 0.8172], ["Pu", "1b", 0, 0, 0.5], ["F", "3e", 0.5, 0, 0], ["F", "6i", 0.1444, 0.8556, 0.6544]], "relaxed_in": "r²SCAN+U (U = 1 eV on Pu)", "starting_structure": "a calculated one from the Alexandria database"}, "values": {"sites": {"Cs1": {"Vzz_1e21_V_per_m2": 5.72, "asymmetry": 0.0, "isotope": "133Cs", "quadrupole_coupling_size_MHz": 0.474, "highest_NQR_line_MHz": 0.102}, "Cs2": {"Vzz_1e21_V_per_m2": -4.39, "asymmetry": 0.0, "isotope": "133Cs", "quadrupole_coupling_size_MHz": 0.364, "highest_NQR_line_MHz": 0.078}, "K": {"Vzz_1e21_V_per_m2": -0.4, "asymmetry": 0.0, "Vzz_axis": "along c", "isotope": "39K", "quadrupole_coupling_size_MHz": 0.586, "highest_NQR_line_MHz": 0.293}, "Pu": {"Vzz_1e21_V_per_m2": null}, "F1": {"Vzz_1e21_V_per_m2": -1.58, "asymmetry": 0.73}, "F2": {"Vzz_1e21_V_per_m2": 2.9, "asymmetry": 0.03}}}, "ground_state": {"method": "r²SCAN+U", "program": "dft", "energy_above_hull_meV_per_atom": 39, "magnetic_order": "ferromagnetic", "kind_of_order_is_decided_in_this_method": false}, "notes_on_the_results": {"notes": ["In 10²¹ V/m², Vzz comes out as −51.9 (asymmetry 0.00) at Pu. That isn't given as a value, since the f shell may be partly filled, and this calculation can't be relied on for which of its orbitals are filled.", "The remaining notes are on the crystal's structure and ground state.", "The ground state's moments on plutonium are the spins alone, without the orbital moments that spin–orbit coupling brings. The real moments on plutonium, and their order, may be quite different, or they may vanish.", "The magnetic order is undecided, since the lowest states are too close to rank with confidence.", "The electrons with a U may settle in several states, and this is the lowest that a search found in this cell."]}, "run_times": {"this_property": ["r²SCAN+U single point with electric field gradients (15 atoms, 144 k-points, spin-polarised): 34 s on 16 vCPUs (Intel Xeon)."]}}